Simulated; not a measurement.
{"property": "core-level binding energies and their shifts (XPS)", "surface": "α-cristobalite SiO₂(101) with 4.9 single silanols per nm²", "species": "What this step leaves on the surface.", "step": "Neutral ligand's displacement, on α-cristobalite SiO₂(101) with 4.9 single silanols per nm²: a surface O displaces CO from Ru(chd)(CO)₃", "equation": "Ru(chd)(CO)₃ → Ru(chd)(CO)₂* + CO", "notation": "A star marks what is bound to the surface. chd is 1,3-cyclohexadiene and CO is carbonyl.", "molecules": ["Ru(chd)(CO)₃, tricarbonyl(1,3-cyclohexadiene)ruthenium", "CO, carbon monoxide"], "structure_from": "r²SCAN+rVV10 in our DFT code relaxed it, after a search with a learned potential. In that functional the step's energy is +0.74 eV, where a negative one is downhill. That doesn't show that the step occurs, and the product may have lower forms.", "series": ["Core levels after a step on several surfaces: a surface X displaces CO from Ru(chd)(CO)₃, changing the surface", "Core levels after a step on α-cristobalite SiO₂(101) with 4.9 single silanols per nm²: a surface O displaces CO from a precursor of Ru, changing the rest of the precursor"], "slab": "The slab was cut from the bulk crystal, with two sheets of tetrahedra. Its lowest layers are held at the bulk's places, and their cut bonds are capped with H. Its top was annealed with the learned potential PET-MAD-S 1.6, and r²SCAN+rVV10 then chose among several forms. Here its cell has 66 O, 32 Si, 24 H, Ru and 8 C in all, on 1.63 nm², which makes 0.61 of the added species per nm².", "definition": "A binding energy is the energy that takes one electron out of that atom's core shell, with the other electrons relaxed and the nuclei held, as in the main line of an X-ray photoelectron spectrum (XPS). It counts from the clean face's vacuum level, with the substrate's own lines held where they are on the clean face, as spectra are aligned in practice. A measured spectrum counts from the sample's Fermi level, and so lies several eV lower, so it's the distances between the lines here, the substrate's included, that compare with one. A shift is this line less the other, so that a positive one is a higher binding energy. Its initial-state part is the change in the depth of the shell's Kohn–Sham level without a hole, and its final-state part is the rest, which is negative where the hole is better screened. Satellites, multiplets and vibrations are left out.", "method": "Plane-wave PAW DFT in VASP 6.6.1, in r²SCAN, HSE06 and PBEsol, all on that one structure, with a cutoff of 450 eV, real-space projectors, Gaussian smearing of 0.05 eV, the Γ point, and the Coulomb kernel cut off across the vacuum. The PAW files are O, Si_GW, H, Ru and C. Each energy is the difference of two self-consistent total energies, with and without the hole (ΔSCF). The hole is spherical and has no spin, and the rest of the core is frozen. The runs have no spin. The electron leaves the slab. Our own classical correction turns the thin slab, with a hole in every cell, into a thick solid with one hole. It treats the hole as a charge in a layered dielectric (after Komsa and Pasquarello, Phys. Rev. Lett. 110, 095505, 2013), whose permittivity is the slab's own answer to a field in r²SCAN. With a hole the bands' fillings are held, with few or no empty bands, so VASP's warnings of too few bands and of their order are expected. The energy is minimised until a step gains under 3 meV, or for at most 16 steps (twice, if those still gain over 30), in PBEsol from the ground state's orbitals, and then in each other functional from the last one's. That aims at the state which grows out of the ground state, though where the hole pulls an empty level down, electrons can drift into it. Charges are Bader's, from critic2, and count the hole's own. They're only a rough guide to a shift, since a hole makes its atom's basin swell, and the border between two atoms of one element moves easily. So a species' gain of Bader electrons overstates what the hole draws from the slab, most of all where its atom is bonded to the surface. A bond here is a distance within about 0.4 Å of the sum of two covalent radii.", "scale": "The calculation gives only differences, so each functional is made to match one measured line of each element, which no shift depends on: Ru 3d5/2 at 280 eV from the Fermi level in ruthenium (as given by the X-Ray Data Booklet), with HSE06 made to match r²SCAN on RuCp2 gas instead; O 1s at 539.9 eV in H2O gas (as given by Ozaki et al., 2016); C 1s at 290.84 eV in CH4 gas (as given by Wang and Chong, 2025); Si 2p3/2 at 107.1 eV in SiH4 gas (our estimate from the 107.3 eV that Ozaki et al., 2016 give for Si 2p, which we take for the doublet's centre). ", "known_errors": "Our lab check was on OH, water and small molecules on oxides, half of them on TiO₂. r²SCAN missed 14 measured shifts between two lines of one element in one sample by 0.30 eV on average, or 11% of their mean size (HSE06 by 0.31 eV and PBEsol by 0.29 eV), and by 1.1 at most, and had the right sign in 14 of the 14 of 0.2 eV or more. It missed 4 distances between lines of unlike elements by 0.34 eV on average, or 0.16% (HSE06 by 0.26 eV and PBEsol by 0.53 eV), and by 0.5 at most. That met our own marks. It had no case like this one, with such a species on this sort of substrate, so these values' errors may be larger. A transition metal's own line in a compound is less sure: r²SCAN missed 6 measured shifts of Ti, Cr, Fe and Co between gases by 0.45 eV on average, or 18% (HSE06 by 0.30 eV). The scale of Ru is set in a metallic crystal, and carries over to other materials less well. On such scales r²SCAN's binding energies of gases were off from measurements by -0.1 to +0.1 eV for Sn, -1.2 to -0.3 eV for Ti, -1.1 to -0.3 eV for Cr, +0.3 to +0.4 eV for Fe and +0.2 to +0.9 eV for Co (at most 0.3%), and no other element was tested. A distance between such a line and another element's has that error too, and shifts between like compounds should be surer. On the molecules by which we chose the PAW files, r²SCAN's shifts differed on average from those of all-electron PySCF, whose whole core relaxes, by 0.34 eV for Ru (5%; 3 molecules; 0.07 eV in the final-state part alone), 0.03 eV for O (2%; 8 molecules; 0.05 eV in the final-state part alone), 0.05 eV for C (1%; 10 molecules; 0.03 eV in the final-state part alone) and 0.18 eV for Si (7%; 6 molecules; 0.11 eV in the final-state part alone). In tests on a few insulators and semiconductors, a line moved by 0.03 eV on average and 0.16 at most with the holes twice as far apart, at the same coverage (21 holes, in PBEsol); by 0.03 eV on average and 0.10 at most with a thicker slab (9 holes, in PBEsol); by 0.01 eV on average and 0.08 at most with a finer k-mesh (15 holes, in PBEsol); by 0.03 eV on average and 0.13 at most with a cutoff of 600 eV and exact projectors (9 holes, in r²SCAN). Between our thin slabs of one compound, the distance of the substrate's own lines from each other varies by up to about 0.4 eV (0.7 in SrTiO₃). No shift of a surface species from a free molecule was checked against measurements, and such a one also has the error of the face's vacuum level. The lines are for this coverage, and include the field of the species in the other cells. In three PBEsol tests outside metals, a quarter of the coverage moved a line by 0.14 to 0.37 eV, or 14 to 27% of the species' change to the vacuum level. A line also depends on its structure: bonds 0.02 Å shorter moved one molecule's Hf 4f by 0.22 eV.", "substrate": {"about": "Its own lines are of a hole on one atom near the clean slab's middle, which is only 4 Å under its outermost atoms, moved by their initial-state shifts to the mean of that element's atoms there.", "binding_energy_eV": {"Si 2p3/2": {"r²SCAN": 108.64, "HSE06": 108.69, "PBEsol": 108.4}, "O 1s": {"r²SCAN": 537.97, "HSE06": 537.95, "PBEsol": 537.94}}, "electronic_permittivity_in_the_slab's_middle_in_r²SCAN": 2.2, "change_of_the_vacuum_level_from_the_clean_face's_in_r²SCAN_eV": -0.26}, "lines": [{"line": "Ru 3d5/2", "atom": "Ru1", "which_is": "Ru in C8H8O2Ru, bonded to 6 C, and to O of the surface", "atoms_like_it_with_itself": 1, "bond_lengths_ang": {"C": [1.86, 1.87, 2.12, 2.17, 2.22, 2.25], "surface O": [2.33]}, "height_over_the_clean_face's_outermost_heavy_atom_ang": 1.6, "binding_energy_eV": {"r²SCAN": 286.48, "HSE06": 286.34, "PBEsol": 286.29}, "shifts": [{"from": "free Ru(chd)(CO)3's Ru bonded to 7 C", "eV": {"r²SCAN": -0.94, "HSE06": -0.93, "PBEsol": -0.94}, "initial-state_part_in_r²SCAN_eV": -0.47, "final-state_part_in_r²SCAN_eV": -0.47}], "in_r²SCAN": {"bader_charge_without_and_with_the_hole_e": [0.75, 0.42], "species'_gain_of_bader_electrons_with_the_hole": 0.09, "correction_for_the_hole's_images_already_included_eV": 2.29}}, {"line": "O 1s", "atom": "O2", "which_is": "O in C8H8O2Ru, bonded to C", "atoms_like_it_with_itself": 2, "bond_lengths_ang": {"C": [1.16]}, "hydrogen_bonds": ["accepted from O, 2.11 Å from the H"], "height_over_the_clean_face's_outermost_heavy_atom_ang": 0.9, "binding_energy_eV": {"r²SCAN": 538.24, "HSE06": 538.27, "PBEsol": 538.25}, "shifts": [{"from": "the substrate's own line", "eV": {"r²SCAN": 0.27, "PBEsol": 0.31}, "initial-state_part_in_r²SCAN_eV": 1.05, "final-state_part_in_r²SCAN_eV": -0.78}, {"from": "free Ru(chd)(CO)3's O bonded to C", "eV": {"r²SCAN": -0.94, "HSE06": -0.98, "PBEsol": -0.94}, "initial-state_part_in_r²SCAN_eV": -0.24, "final-state_part_in_r²SCAN_eV": -0.7}], "in_r²SCAN": {"bader_charge_without_and_with_the_hole_e": [-1.2, -0.71], "species'_gain_of_bader_electrons_with_the_hole": 0.08, "range_of_the_like_atoms'_initial-state_shifts_from_this_one_eV": [0.0, 0.25], "correction_for_the_hole's_images_already_included_eV": 2.24}}, {"line": "C 1s", "atom": "C3", "which_is": "C in C8H8O2Ru, bonded to O and Ru", "atoms_like_it_with_itself": 2, "bond_lengths_ang": {"O": [1.16], "Ru": [1.87]}, "height_over_the_clean_face's_outermost_heavy_atom_ang": 1.0, "binding_energy_eV": {"r²SCAN": 292.08, "HSE06": 292.5, "PBEsol": 292.06}, "shifts": [{"from": "free Ru(chd)(CO)3's C bonded to O and Ru", "eV": {"r²SCAN": -0.97, "HSE06": -0.98, "PBEsol": -0.98}, "initial-state_part_in_r²SCAN_eV": -0.2, "final-state_part_in_r²SCAN_eV": -0.77}], "in_r²SCAN": {"bader_charge_without_and_with_the_hole_e": [0.93, 0.36], "species'_gain_of_bader_electrons_with_the_hole": 0.09, "range_of_the_like_atoms'_initial-state_shifts_from_this_one_eV": [0.0, 0.12], "correction_for_the_hole's_images_already_included_eV": 2.25}}, {"line": "C 1s", "atom": "C4", "which_is": "C in C8H8O2Ru, bonded to H, 2 C and Ru", "atoms_like_it_with_itself": 4, "bond_lengths_ang": {"H": [1.09], "C": [1.45, 1.52], "Ru": [2.12]}, "height_over_the_clean_face's_outermost_heavy_atom_ang": 3.6, "binding_energy_eV": {"r²SCAN": 289.81, "HSE06": 289.79, "PBEsol": 289.96}, "shifts": [{"from": "free Ru(chd)(CO)3's C bonded to H, 2 C and Ru (the mean of 2 such atoms, at 290.13 eV in r²SCAN)", "eV": {"HSE06": -0.35, "PBEsol": -0.34}, "initial-state_part_in_r²SCAN_eV": 0.11, "final-state_part_in_r²SCAN_eV": -0.43}], "in_r²SCAN": {"bader_charge_without_and_with_the_hole_e": [-0.05, -1.08], "species'_gain_of_bader_electrons_with_the_hole": 0.1, "range_of_the_like_atoms'_initial-state_shifts_from_this_one_eV": [-0.24, 0.34], "correction_for_the_hole's_images_already_included_eV": 2.33}}, {"line": "C 1s", "atom": "C5", "which_is": "C in C8H8O2Ru, bonded to 2 H and 2 C", "atoms_like_it_with_itself": 2, "bond_lengths_ang": {"H": [1.09, 1.1], "C": [1.52, 1.54]}, "height_over_the_clean_face's_outermost_heavy_atom_ang": 2.8, "binding_energy_eV": {"r²SCAN": 290.04, "HSE06": 290.03, "PBEsol": 290.08}, "shifts": [{"from": "free Ru(chd)(CO)3's C bonded to 2 H and 2 C", "eV": {"r²SCAN": -0.56, "HSE06": -0.56, "PBEsol": -0.58}, "initial-state_part_in_r²SCAN_eV": -0.04, "final-state_part_in_r²SCAN_eV": -0.52}], "in_r²SCAN": {"bader_charge_without_and_with_the_hole_e": [0.04, -1.06], "species'_gain_of_bader_electrons_with_the_hole": 0.06, "correction_for_the_hole's_images_already_included_eV": 2.33}}, {"line": "O 1s", "atom": "O6", "which_is": "surface O bonded to H and Si, and to Ru of the species", "atoms_like_it_with_itself": 1, "bond_lengths_ang": {"H": [0.97], "Si": [1.65], "species Ru": [2.33]}, "height_over_the_clean_face's_outermost_heavy_atom_ang": -0.3, "binding_energy_eV": {"r²SCAN": 538.81, "HSE06": 538.78, "PBEsol": 538.74}, "shifts": [{"from": "the substrate's own line", "eV": {"r²SCAN": 0.84, "HSE06": 0.83, "PBEsol": 0.8}, "initial-state_part_in_r²SCAN_eV": 0.88, "final-state_part_in_r²SCAN_eV": -0.04}], "in_r²SCAN": {"bader_charge_without_and_with_the_hole_e": [-1.45, -0.91], "correction_for_the_hole's_images_already_included_eV": 2.1}}], "agreement_of_the_functionals": {"shifts_whose_sign_they_agree_on": 7, "shifts_whose_sign_they_disagree_on": 0, "their_mean_span": "0.03 eV, or 4% of the shifts' mean size"}, "clean_face's_top_atoms'_binding_energies_in_r²SCAN_eV": ["O bonded to H and Si, 0.3 Å deep: 538.52", "O bonded to 2 Si, 1.3 Å deep: 538.13", "O bonded to 2 Si, 1.9 Å deep: 538.04", "O bonded to 2 Si, 2.9 Å deep: 537.98"], "structure": {"about": "In Å, with z along the outward normal. The atoms with lines are numbered, and the rest of the species and the slab's nearest atoms follow.", "cell_ang": [[12.857, 0.0, 0.0], [-2.052, 12.692, 0.0], [0.0, 0.0, 24.0]], "atoms": ["Ru1 0.00 0.00 0.00", "O2 -1.95 -2.18 -0.68", "C3 -1.20 -1.31 -0.58", "C4 -0.06 -0.49 2.06", "C5 1.12 -2.56 1.23", "O6 1.02 0.85 -1.91", "C 0.15 -1.98 2.27", "C 1.67 -1.47 0.33", "C 2.02 -0.21 0.90", "C 1.11 0.34 1.83", "H 0.52 -2.15 3.29", "H -0.82 -2.48 2.21", "H 1.95 -3.08 1.73", "H 0.62 -3.31 0.61", "H 2.27 -1.81 -0.51", "H 2.83 0.39 0.51", "H 1.26 1.32 2.27", "H -0.85 -0.05 2.66", "C -1.25 1.38 0.10", "O -2.04 2.22 0.16", "H 1.91 1.17 -1.69", "Si 0.84 0.20 -3.42", "H -2.71 3.50 -1.15", "H -4.04 -2.29 -1.02", "O 1.38 1.29 -4.48", "O 4.31 1.09 -1.59", "O -0.70 -0.18 -3.67", "O 1.70 -1.16 -3.52", "H 4.64 0.19 -1.47", "O -2.70 4.08 -1.92", "O 4.81 -2.27 -1.92", "O -4.79 -1.94 -1.51", "O -2.05 -3.63 -3.35", "H -0.01 3.98 -1.26", "O -3.22 -0.30 -2.91", "O 3.33 2.69 -3.35", "O -1.06 -5.23 -1.57", "Si 2.16 2.71 -4.46", "O 0.53 -3.49 -2.89", "Si -0.74 -4.49 -2.98", "Si -4.48 -1.31 -2.96", "Si 1.58 -2.74 -3.86", "O 3.05 -3.35 -3.62", "O 0.83 4.39 -1.48"]}, "run_times": ["the ground state of a slab in VASP, in PBEsol and then r²SCAN and then HSE06, with its answer to a field (131 atoms): 1,366 s on 16 vCPUs (AMD EPYC).", "a core hole of a slab in VASP, in PBEsol and then r²SCAN and then HSE06, 6 runs (131 atoms): 830 to 1,403 s each on 16 vCPUs (AMD EPYC, Intel Xeon)."]}